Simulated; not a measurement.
{"formula": "InAlP2Se8", "space_group": "P222", "property": "electronic permittivity and Born charges", "method": {"name": "HSE06 perturbation theory, with the ions held, on the structure from r²SCAN+rVV10", "program": "dft", "known_error": "In our tests of HSE06 on 19 crystals without moments, the electronic permittivity was typically 2% from the measured one, and at worst 35% too low."}, "notes": ["The indices and the reflectance, at normal incidence, hold well below the gap and above the vibrations, and the polarisability is by Clausius and Mossotti's relation. A single permittivity is a mean over directions, and the single index and the reflectance follow from the mean electronic permittivity. The principal indices are listed lowest first, and the birefringence is their spread.", "Tensors have x along a and y in the plane of a and b, and a Born tensor is that of the atom at its site's listed position, with a row for each direction of the field. An element's sites are numbered in the structure's order.", "The structure's stability wasn't tested in HSE06.", "The remaining notes are on the crystal's structure and ground state.", "The gap in r²SCAN+rVV10 is typically 20 to 30% too narrow, by our tests."], "caution": "The crystal's structure or ground state is in some doubt; see the notes after the results.", "values": {"electronic_permittivity": 4.84, "refractive_index": 2.2, "principal_refractive_indices": [2.147, 2.224, 2.226], "birefringence": 0.079, "reflectance_below_the_gap": 0.14, "electronic_polarisability_Å3_per_formula_unit": 48.1, "electronic_permittivity_tensor": [[4.95, 0, 0], [0, 4.95, 0], [0, 0, 4.61]], "born_charges_e": [{"site": "In", "mean": 2.43, "tensor": [[1.23, 0, 0], [0, 4.56, 0], [0, 0, 1.51]]}, {"site": "Al", "mean": 2.13, "tensor": [[3.85, 0, 0], [0, 0.77, 0], [0, 0, 1.75]]}, {"site": "P1", "mean": 1.96, "tensor": [[1.01, 0, 0], [0, 3.5, 0], [0, 0, 1.38]]}, {"site": "P2", "mean": 2.0, "tensor": [[3.81, 0, 0], [0, 0.95, 0], [0, 0, 1.24]]}, {"site": "Se1", "mean": -1.08, "tensor": [[-0.64, 0.14, -0.11], [0.3, -1.87, 0.32], [-0.2, 0.05, -0.72]]}, {"site": "Se2", "mean": -1.05, "tensor": [[-1.84, -0.05, 0.04], [-0.1, -0.57, 0.19], [-0.09, 0.33, -0.75]]}]}, "structure": {"cell": {"a": 6.009, "b": 6.404, "c": 9.333}, "sites": [["In", "1a", 0, 0, 0], ["Al", "1g", 0, 0.5, 0.5], ["P", "1c", 0, 0.5, 0], ["P", "1h", 0.5, 0.5, 0.5], ["Se", "4u", 0.2202, 0.2906, 0.1293], ["Se", "4u", 0.2709, 0.2908, 0.6208]], "relaxed_in": "r²SCAN+rVV10", "starting_structure": "a calculated one, made by putting other elements into a structure from the Materials Project or the Crystallography Open Database and relaxing it with the learned potential PET-OMat"}, "ground_state": {"method": "r²SCAN+rVV10", "program": "dft", "energy_above_hull_meV_per_atom": 81, "magnetic_order": "none"}, "notes_on_the_results": {"notes": ["The remaining notes are on the crystal's structure and ground state.", "In a separate calculation of its elastic constants at 0 K, a strain lowered the structure's energy, so it came out mechanically unstable. These values are for it undistorted."]}, "run_times": {"this_property": ["HSE06 single point (12 atoms, 18 k-points): 15 s on 16 vCPUs (AMD EPYC).", "HSE06 DFPT permittivity and Born charges with their ground state (12 atoms, 18 k-points, further k-points of its own for the field's response): 71 s on 32 vCPUs (Intel Xeon).", "Together these used 42 vCPU-minutes."]}}